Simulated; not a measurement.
{"formula": "In5SnSb3Te", "space_group": "P1", "property": "Pockels effect", "method": {"name": "r²SCAN perturbation theory for χ⁽²⁾, the Raman tensors and the Born charges, and r²SCAN+rVV10 finite displacements for the vibrations at Γ, in a clamped cell at 0 K and at low optical frequency", "program": "The DFT code, with our own scripts for combining those by Veithen, Gonze and Ghosez's formula", "known_error": "The error of these figures isn't known, since our tests against measurement counted no such run."}, "notes": ["Where a cation has a lone pair, as Pb, Bi and Sn can, r²SCAN can greatly overstate the polar distortion, as it did in PbTiO₃ and Sn₂P₂S₆.", "The remaining notes are on the crystal's structure and ground state.", "Without spin–orbit coupling, a narrow gap in r²SCAN+rVV10 of a compound of Sb, Te, Hg or Tl can be too wide as well as too narrow."], "caution": "Some of these results are doubtful; see the notes after them.", "structure": {"cell": {"a": 6.549, "b": 8.034, "c": 8.017, "alpha": 80.25, "beta": 65.87, "gamma": 65.92}, "sites": [["In", "1a", 0, 0, 0], ["In", "1a", 0.1793, 0.4049, 0.201], ["In", "1a", 0.3926, 0.8074, 0.385], ["In", "1a", 0.602, 0.1951, 0.5753], ["In", "1a", 0.7985, 0.6151, 0.7836], ["Sn", "1a", 0.0499, 0.1037, 0.2897], ["Sb", "1a", 0.2497, 0.5044, 0.49], ["Sb", "1a", 0.4368, 0.9036, 0.6896], ["Sb", "1a", 0.8452, 0.704, 0.0877], ["Te", "1a", 0.642, 0.3071, 0.8876]], "relaxed_in": "r²SCAN+rVV10", "starting_structure": "a calculated one from the Materials Project"}, "values": {"largest_r_pm_per_V": null, "largest_n3r_pm_per_V": null, "largest_n3r_over_the_permittivity_along_the_field_pm_per_V": null}, "ground_state": {"method": "r²SCAN+rVV10", "program": "dft", "energy_above_hull_meV_per_atom": 10, "magnetic_order": "none"}, "notes_on_the_results": {"notes": ["This run failed a check, so its figures are only in these notes, as calculated, and aren't given as values. In r²SCAN+rVV10 the gap is only 0.08 eV, under our limit of 0.3 eV, below which a response of third order may be far off. In r²SCAN+rVV10 the least direct gap is only 0.08 eV, under our limit of 0.7 eV, below which a response of third order depends strongly on the gap, and may not be converged. In r²SCAN+rVV10 the gap is only 0.08 eV, under our limit of 0.1 eV, below which the response to a field may not be converged.", "The electrons' response keeps r²SCAN's own gap, which is about 0.1 eV on its k-mesh, though a mesh can miss the band edges. The cell is clamped, as above its acoustic resonances, so the part that a piezoelectric strain adds is left out.", "r in pm/V, with its electrons' and its ions' parts in brackets, and x along a and y in the plane of a and b: r₆₂ = +20.1 (+23.9, −3.85), r₂₁ = +18.4 (+22.8, −4.35), r₅₂ = −10.2 (−12.4, +2.26), r₁₁ = +9.94 (+10.2, −0.28), r₄₁ = −9.26 (−11.9, +2.62), r₆₃ = −9.00 (−11.7, +2.73), and the other independent entries are smaller.", "The largest coefficient for any polarisation of the light and direction of the field is 28.7 pm/V, for light polarised at θ = 76° from z and φ = −50° from x, and a field at θ = 77° from z and φ = −54° from x. The clamped permittivity along that field is 19.8.", "Of that coefficient, taken as positive, the electrons give +34.4 pm/V and the ions −5.71. The ions' largest parts come from the vibrations at 178 cm⁻¹ (−1.62 pm/V, with its kinetic energy 52% on Sb and 46% on In) and 190 cm⁻¹ (−1.39 pm/V, with 48% on In, 42% on Sn and 11% on Sb).", "The electrons' refractive index n at low frequency is 4.028 for light polarised at θ = 13° from z and φ = 168° from x; 4.072 at θ = 78° from z and φ = 5° from x; 4.169 at θ = 86° from z and φ = −86° from x (x lies along a, and z is normal to a and b). A field E changes the refractive index n by −n³rE/2.", "The product n³r reaches 2028 pm/V, for about the same light and field as r.", "The ratio of n³r to the clamped permittivity along the field reaches 102 pm/V, for about the same light and field as r.", "Spin–orbit coupling, which this response leaves out, closes the crystal's calculated gap, and if it closes the real one these values don't hold."]}, "run_times": {"this_property": ["r²SCAN DFPT Raman tensors and χ⁽²⁾ with their ground state (10 atoms, 36 k-points, 288-point k-mesh for the density and further k-points of its own for the field's response): 3.6 h on 16 vCPUs (AMD EPYC).", "r²SCAN+rVV10 finite-difference Γ-point phonons with their ground state (10 atoms, 144 k-points): 6.5 min on 16 vCPUs (AMD EPYC).", "r²SCAN DFPT permittivity and Born charges with their ground state (10 atoms, 144 k-points, 504-point k-mesh for the density and further k-points of its own for the field's response): 22 s on one H100 GPU.", "Together these used 60 vCPU-hours and 22 s of an H100."]}}